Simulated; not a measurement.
{"formula": "Y2RhAu", "space_group": "P4/mmm", "property": "Bader charges", "method": {"name": "r²SCAN, with Bader's analysis of the density", "program": "our DFT code", "known_error": "In our tests on over 100 crystals, our DFT code's and VASP's mean charges of an element differed by 0.01 e in the median, and by about 0.3 e at most, in perchlorates, where our DFT code's match a calculation with all the electrons."}, "notes": ["A Bader charge is not an oxidation state: in a salt it's usually smaller, and in an alloy it also counts how the atoms share the space.", "Our own script averages the atoms' charges, and gives any maximum of the density on a bond between two like atoms of a non-metal or metalloid to those atoms.", "Electrons between the atoms, as in an electride, count as an atom's unless the density has a maximum there.", "The values leave out spin–orbit coupling."], "structure": {"cell": {"a": 3.481, "c": 7.103}, "sites": [["Y", "2g", 0, 0, 0.2368], ["Rh", "1c", 0.5, 0.5, 0], ["Au", "1d", 0.5, 0.5, 0.5]], "relaxed_in": "r²SCAN", "starting_structure": "a calculated one from the Alexandria database"}, "values": {"mean_charges_e": {"Y": 1.67, "Rh": -1.77, "Au": -1.57}, "mean_basin_volumes_Å3": {"Y": 15.1, "Rh": 26.9, "Au": 29.0}}, "ground_state": {"method": "r²SCAN", "program": "our DFT code", "energy_above_hull_meV_per_atom": 28, "magnetic_order": "none"}, "run_times": {"this_property": ["Our DFT code, r²SCAN single point with Bader charges (4 atoms, 2,400 k-points): 12 s on 4 vCPUs (AMD EPYC)."]}}